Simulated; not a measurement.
{"title": "Selective deposition: Ru(tmm)(CO)₃ [tricarbonyl(trimethylenemethane)ruthenium] on a layer of the inhibitor SiMe₂(nOct)(NMe₂) [(dimethylamino)dimethyl(octyl)silane] on methylated amorphous SiO₂ (a model of SiOCH), with 2.8 Si–CH₃ and 1.4 OH per nm²", "layer": {"each_molecule_binds_by": "SiMe₂(nOct)(NMe₂) + H* → SiC₁₀H₂₃* + C₂H₇N", "molecules_in_the_full_cell": 1, "molecules_per_nm2": 0.7, "note": "The layer is taken as given here, whether or not it would form and last at a process's temperature."}, "notation": "A star marks what is bound to the surface, and an inhibitor's group is written as its formula in square brackets.", "series": [{"series": "Selective deposition: Ru(tmm)(CO)₃ [tricarbonyl(trimethylenemethane)ruthenium] on a layer of SiMe₂(nOct)(NMe₂) [(dimethylamino)dimethyl(octyl)silane] on each surface", "what_changes": "the surface"}, {"series": "Selective deposition: each precursor on a layer of SiMe₂(nOct)(NMe₂) [(dimethylamino)dimethyl(octyl)silane] on methylated amorphous SiO₂ (a model of SiOCH), with 2.8 Si–CH₃ and 1.4 OH per nm²", "what_changes": "the precursor"}, {"series": "Selective deposition: Ru(tmm)(CO)₃ [tricarbonyl(trimethylenemethane)ruthenium] on a layer of each inhibitor on methylated amorphous SiO₂ (a model of SiOCH), with 2.8 Si–CH₃ and 1.4 OH per nm²", "what_changes": "the inhibitor"}], "method": {"slab": "The slab was cut from a glass that the learned potential PET-MAD-S 1.6 quenched from the melt, and that r²SCAN+rVV10 relaxed to zero stress. Its lower part is held, and the cut bonds there are capped with H or OH. That potential chose which silanols to condense, and CH₃ then took the place of four of the six OH that were left. One OH lies in the open, and the other is sheltered, on a Si that also bears a CH₃. r²SCAN+rVV10 relaxed that, and found none of a learned potential's annealed forms lower. Learned potentials proposed the layer's packing. For this record DFT relaxed all but the 34 held atoms of the slab's 142 (Si₃₀C₁₄H₄₂O₅₆), in a periodic cell of 12.05 by 12.04 Å at 91° (1.45 nm²) that is 30 Å high.", "dft": "Plane-wave PAW DFT, with a cutoff of 540 eV (around which the plane waves fade out), the Γ point alone, Gaussian smearing of 0.01 eV and a dipole correction. Each gas is one molecule in a box, at the same cutoff. Structures were converged on r²SCAN+rVV10's own forces, to 0.05 eV/Å, or at worst 0.1, unless a doubt says otherwise, by our optimiser, in which a learned potential only chooses the next point. Each energy is then a single point with a search for lower electronic states, magnetic ones included. The values in HSE06-D3(BJ), optB88-vdW, rev-vdW-DF2 and ωB97M-V are such single points on r²SCAN+rVV10's structures, and not those methods' own minima or saddles.", "search": "The structures were proposed by the potential PET-MAD (PET-MAD-S 1.6, learned from r²SCAN without spin), with D3(BJ) added. For binding, the whole precursor was dropped on the layer from up to 32 starts, and the lowest were briefly annealed with the layer. A reaction's own start counts as bound too, unless the potential's way in to it has a hump that would hinder it. A lower start behind such a hump is noted, or listed as a reaction if it binds by over 1.8 eV. Each search's energies count from the lowest, in DFT, of a few forms of the layer alone, among them any lower one that it had itself made. These reactions were searched, unless a note says otherwise: the sort that is fastest on the clean face and up to two others, at the roomiest places that the layer leaves, and the likeliest of a few sorts of attack on the inhibitor. For each, the precursor was lowered into the layer from up to 32 starts, held with its bonds half made, and annealed. The lowest structures were climbed to saddles, or scanned along those bonds. Where the top was low, the precursor was also drawn back out by stages, to look for a higher point on its way in. DFT then converged the best path's top and its products, but didn't follow the path between them. A saddle has a negative curvature in DFT along the reacting bonds, and may have soft unstable motions besides. Where none was reached, the top is a structure that springs held, without the springs' energy, which can lie above or below the true saddle. Where the way in has a top too, the values are for the one whose free energy at 500 K is estimated to be higher, and each rate takes whichever is higher by its own method and temperature. A second learned potential also annealed some of the best structures, and its structure is used where DFT found that clearly lower. A lower pose or path, or another reaction altogether, may exist.", "states": "All of these are r²SCAN+rVV10's, unless a key names another method. An atom's number is its place in the cell, and a bonded neighbour is any atom within about 1.3 times the sum of the covalent radii, which at a saddle can be a mere contact. Energies count from the surface before the step, with any arriving gas far away. A slab's gap and edges are those of the whole thin slab at its k-points, surface states and underside included, so they aren't the material's own. The dipole is the whole cell's, and is positive where its positive end is on top. The room above a site is the mean distance to the inhibitors' nearest heavy atom from points 1.5, 3 and 4.5 Å above it, each counted up to 6 Å. Positions are those of the precursor and the atoms that hold it, with the vacuum along +z.", "rates": "Rates are by transition-state theory, from each named method's energies on r²SCAN+rVV10's structures, with a value for each temperature. The spread is the range of the methods' logarithms. rev-vdW-DF2 and optB88-vdW are close kin, so their agreement shows little. Gases are ideal, with their translation, rigid rotation, symmetry number and spin. Estimated vibrations come from a rule of ours, which turns a gas's rigid motions into soft vibrations and is fitted to calculated ones, so their prefactors are only typical ones. On 919 calculated states, most of them outside that fit, it misses the free energy's thermal part by 12% on average (about 13-fold in a rate at 280 °C), and by far more with bulky ligands, so it's shifted to match a like calculated state where there is one. For a bulky precursor that is bonded or reacting on an insulator's layer, that shift instead comes from fits of ours to how tightly its structure is held, made on about 4,000 calculated states. With each face left out in turn, they miss those states' thermal part by 5% on average (about threefold in a rate at 250 °C). They're less sure in the most crowded states, and at a top that is no saddle. Every site is taken to cover 0.2 nm², to match the calculated one, to ignore its neighbours and to trap each molecule that strikes it while it's empty. Desorption follows from that by detailed balance. “At once” marks a constant over kT/h, about 10¹³ s⁻¹, where this theory fails and no spread is given. A reaction's rate is how fast an unreacted site is converted for good, if that were its only reaction. A product can fall back until its by-product leaves, or until a further step uses it up, which is assumed to take a second. Only the time that a site spends unreacted is counted, so a rate can exceed that step's. The rate includes the wait for a molecule, so it can't exceed the collisions, and methods that all reach that limit may still differ on the barrier. Tunnelling, other conformers and a weakly bound molecule's free gliding are left out, so the spread isn't the whole error. These are single steps on an ideal face, and not rates of growth."}, "known_errors": ["This method's transition states missed our check against measurements: r²SCAN+rVV10 put 18 of 19, mostly of small molecules on silicon and metals, lower against the gas than experiments do, and was off by 0.38 eV on average (76% of their mean size, or 3.7 decades in a rate at 250 °C), and rev-vdW-DF2 by 0.30 eV (59%). A second check judged r²SCAN+rVV10's mean errors by pass marks that we fixed beforehand. Its measurements are mostly of small molecules, and its desorptions mostly of weakly bound ones, near 200 K. The 55 free-energy barriers to desorption from metals were 22% off, mostly too high, which passes, but is no better than guessing one value for all (rev-vdW-DF2 was 30% off, mostly too low, and misses). Without Au and Ag r²SCAN+rVV10's error is 32%, which would miss. The 31 on bare oxides and graphite were 18% off, which passes (rev-vdW-DF2 was 29% off, and misses). The 20 prefactors of desorption were 1.5 decades off, mostly too high, which only just passes, but is no better than guessing one value for all. The 16 free-energy barriers to a first reaction on metals were 26% off, mostly too low, which misses (rev-vdW-DF2 was 26% off, mostly too low, and misses). The 14 free-energy barriers to a layer's decomposition on metals were 51% off, mostly too high, which misses, and is no better than guessing one value for all (rev-vdW-DF2 was 50% off, and misses). The worst was four times too high, in a perfect layer that left its fragments no free site, and 3 more layers gave no value. The 10 chances that a precursor reacts at a collision were 4.2 decades off, too high in 8, which misses, and is no better than guessing one value for all (rev-vdW-DF2 was 4.0 decades off, too high in 8, and misses). About half of those references are our estimates from the dose that saturates a face, whereas the calculation is for its best site. The 12 chances that H₂ or CH₄ reacts at a collision with a metal were 1.6 decades off, too high in 12, which passes (rev-vdW-DF2 was 1.0 decades off, too high in 10, and passes). The 43 full layers' densities were 27% off, which misses. On metals the outcome was right for 42 of 43 molecules that react on heating, and 18 of 27 that leave whole, which misses. Another 5 of its slowest cases hadn't ended. No rate was checked for a precursor of Mo, Ru or Hf, on a native oxide, or for any precursor on a layer.", "The layer is one packing in a small periodic cell, on an ideal slab, and a missing molecule repeats in every cell. A real layer has a range of gaps, and boundaries and dirt, and can spread aside to make room. A co-reactant can also change it, as by hydrolysing a silane's remaining ligands. So these numbers don't say whether a real film grows. No barrier in a layer has been checked against a measurement.", "Forty cases on layers were searched again, from another seed and with twice the effort. In r²SCAN+rVV10, 76 bound states moved by 0.06 eV on average (5% of the binding), and three were lower by 0.2 to 0.9 eV. 126 reactions' tops moved by 0.15 eV (13% of their mean distance from the gas's level): 12 were lower by 0.2 to 1.3 eV, and 14 higher by 0.2 to 1.0. So the fastest rate at 250 °C moved over a hundredfold on 17 of 75 faces. Both searches share their potentials and their rules for sites, and can miss the same path.", "Outside the rates, energies are electronic ones, extrapolated to no smearing, with no zero-point, thermal or entropy terms and no spin–orbit coupling. They hold for this slab and coverage, and the slab's size wasn't varied for this case.", "These are calculated steps on ideal slabs, and no forecast of whether or where a film grows, even where the methods agree. A rule that we built on such steps called 22 of 50 published cases of selective deposition rightly (44%), where always saying “no selectivity” gets 25.", "The SiOCH slab may not be in its lowest form. "], "doubts": ["This is one patch of 1.5 nm² of one glass, whose sites differ from each other and from other patches'. It has strained small rings, and hollows about 5 Å deep. Its methyls are all on top, where a real low-k film also has them inside, and often pores."], "on_the_full_layer": {"the_layer_alone": {"room_above_the_roomiest_site_Å": 4.8, "gap_eV": {"r²SCAN+rVV10": 5.34, "HSE06-D3(BJ)": 6.21}, "band_edges_from_the_vacuum_eV": {"r²SCAN+rVV10": {"highest_filled": -6.56, "lowest_empty": -1.23}, "HSE06-D3(BJ)": {"highest_filled": -7.2, "lowest_empty": -0.99}}, "dipole_e_Å": 0.01}, "binding": {"value": {"quantity": "adsorption energy of the whole precursor, which is negative where it binds", "eV": {"r²SCAN+rVV10": -0.53, "HSE06-D3(BJ)": -0.58, "optB88-vdW": -0.73, "rev-vdW-DF2": -0.49, "ωB97M-V": -0.59}, "agreement": "The slab's 5 methods with dispersion agree on the sign, and span 0.24 eV, or 45% of r²SCAN+rVV10's value."}, "held_by": "no bond or hydrogen bond, going by distances", "shortest_distances_Å": {"its H to the face's H": 2.19}, "height_of_its_Ru_above_the_undisturbed_layer's_highest_heavy_atom_Å": 2.0, "bader_charge_of_the_bound_molecule_e": 0.0}, "reactions": [{"sort": "addition of the face's O–H to its tmm ligand and its Ru", "equation": "O–H* + Ru(tmm)(CO)₃ → O–Ru(CO)₃(tmm·H)*"}, {"sort": "loss of its CO to the gas", "equation": "Ru(tmm)(CO)₃ → Ru(tmm)(CO)₂* + CO", "outcome": "DFT converged a saddle, which in the learned potential leads from the whole precursor to the products. On the way in between the inhibitors, the potential found no hump that lay above both its own top of the reaction and a level 1.1 eV under the gas.", "values": [{"quantity": "energy of the saddle, from the layer and the gas apart", "eV": {"r²SCAN+rVV10": 1.43, "HSE06-D3(BJ)": 1.42, "optB88-vdW": 1.23, "rev-vdW-DF2": 1.54, "ωB97M-V": 1.14}, "agreement": "The slab's 5 methods with dispersion agree on the sign, and span 0.40 eV, or 28% of r²SCAN+rVV10's value."}, {"quantity": "barrier, from the bound precursor to the saddle", "eV": {"r²SCAN+rVV10": 1.96, "HSE06-D3(BJ)": 2.0, "optB88-vdW": 1.95, "rev-vdW-DF2": 2.03, "ωB97M-V": 1.73}, "agreement": "The slab's 5 methods with dispersion span 0.30 eV, or 15% of r²SCAN+rVV10's value."}, {"quantity": "that top less the same reaction's on the clean face, each from its own reactants apart, in its own cell and at its own best site, which needn't be the same one", "eV": {"r²SCAN+rVV10": 0.23, "HSE06-D3(BJ)": 0.26, "optB88-vdW": 0.28, "rev-vdW-DF2": 0.33, "ωB97M-V": 0.03}, "agreement": "The slab's 5 methods with dispersion agree on the sign, and span 0.30 eV, or 130% of r²SCAN+rVV10's value."}, {"quantity": "reaction energy with all the products on the surface, from the layer and the gas apart", "eV": {"r²SCAN+rVV10": 1.11, "HSE06-D3(BJ)": 1.07, "optB88-vdW": 0.91, "rev-vdW-DF2": 1.23, "ωB97M-V": 0.77}, "agreement": "The slab's 5 methods with dispersion agree on the sign, and span 0.46 eV, or 41% of r²SCAN+rVV10's value."}, {"quantity": "reaction energy with its last product in the gas, from the layer and the gas apart", "eV": {"r²SCAN+rVV10": 1.33, "HSE06-D3(BJ)": 1.3, "optB88-vdW": 1.22, "rev-vdW-DF2": 1.43, "ωB97M-V": 0.99}, "agreement": "The slab's 5 methods with dispersion agree on the sign, and span 0.44 eV, or 33% of r²SCAN+rVV10's value."}], "states": [{"state": "the reaction's top", "energy_eV": 1.43, "lengths_Å": {"Ru143–O80": 2.85, "Ru143–C154": 2.98}, "height_of_its_Ru_above_the_undisturbed_layer's_highest_heavy_atom_Å": -0.1, "bonded_neighbours_Å": {"O80": "Si75 1.63, Si79 1.67", "Ru143": "C158 1.88, C156 1.89, C145 2.07, C147 2.13, C146 2.26, C144 2.30", "C154": "O155 1.13"}, "bader_charges_e": {"O80": -1.67, "Ru143": 0.85, "C154": 1.18}, "gap_eV": {"r²SCAN+rVV10": 2.99, "HSE06-D3(BJ)": 3.92}, "dipole_e_Å": -0.05}, {"state": "the products on the surface", "energy_eV": 1.11, "lengths_Å": {"Ru143–O80": 2.32, "Ru143–C154": 4.43}, "height_of_its_Ru_above_the_undisturbed_layer's_highest_heavy_atom_Å": -0.6, "bonded_neighbours_Å": {"O80": "Si75 1.64, Si79 1.68, Ru143 2.32", "Ru143": "C158 1.87, C156 1.88, C145 2.07, C147 2.15, C144 2.26, C146 2.26, O80 2.32", "C154": "O155 1.13"}, "bader_charges_e": {"O80": -1.65, "Ru143": 0.89, "C154": 1.2}, "gap_eV": {"r²SCAN+rVV10": 3.69, "HSE06-D3(BJ)": 4.62}, "dipole_e_Å": -0.35}, {"state": "the surface without what leaves", "energy_eV": 1.33, "lengths_Å": {"Ru143–O80": 2.32}, "height_of_its_Ru_above_the_undisturbed_layer's_highest_heavy_atom_Å": -0.6, "bonded_neighbours_Å": {"O80": "Si75 1.64, Si79 1.68, Ru143 2.32", "Ru143": "C158 1.87, C156 1.88, C145 2.07, C147 2.15, C144 2.26, C146 2.27, O80 2.32"}, "bader_charges_e": {"O80": -1.65, "Ru143": 0.88}, "gap_eV": {"r²SCAN+rVV10": 3.71, "HSE06-D3(BJ)": 4.63}, "dipole_e_Å": -0.36}], "positions_Å": {"the reaction's top": "Si75 1.12 8.47 14.34; Si79 -0.71 6.41 14.86; O80 0.10 7.76 15.40; Ru143 0.98 8.12 18.08; C144 -0.61 8.81 19.59; C145 0.01 7.55 19.82; C146 -0.31 6.48 18.94; C147 1.42 7.66 20.11; H148 -0.30 9.66 20.18; H149 -1.61 8.83 19.20; H150 0.20 5.54 19.07; H151 -1.31 6.44 18.51; H152 2.00 6.74 20.23; H153 1.77 8.50 20.69; C154 -1.04 9.81 16.69; O155 -2.16 9.69 16.80; C156 1.97 9.73 17.98; O157 2.60 10.69 18.02; C158 2.34 7.09 17.30; O159 3.22 6.45 16.91"}}], "not_searched": ["No attack on the inhibitor was searched, since none of the usual sorts suits it and this precursor."], "rates": {"celsius": [150, 250, 350], "gas_pressure_Pa": 10, "log10_collisions_with_a_site_per_second": [4.2, 4.2, 4.1], "the_whole_molecule": {"vibrations": "estimated", "entropy_of_adsorption_J_per_mol_K_at_250_C_and_1_bar": -184, "desorption": {"log10_rate_constant_per_second": {"r²SCAN+rVV10": [12.6, "at once", "at once"], "rev-vdW-DF2": ["at once", "at once", "at once"], "optB88-vdW": [10.2, 11.6, 12.6], "HSE06-D3(BJ)": [12.0, "at once", "at once"], "ωB97M-V": [11.8, 13.0, "at once"]}}, "log10_share_of_sites_taken_if_it_did_not_react": {"r²SCAN+rVV10": [-8.4, -9.4, -10.0], "rev-vdW-DF2": [-8.8, -9.7, -10.3], "optB88-vdW": [-6.0, -7.5, -8.4], "HSE06-D3(BJ)": [-7.7, -8.9, -9.6], "ωB97M-V": [-7.6, -8.8, -9.5], "spread": [2.8, 2.2, 1.9]}}, "reactions": [{"equation": "O–H* + Ru(tmm)(CO)₃ → O–Ru(CO)₃(tmm·H)*"}, {"equation": "Ru(tmm)(CO)₃ → Ru(tmm)(CO)₂* + CO", "vibrations": "estimated", "over_its_transition_state_from_the_bound_molecule": {"log10_prefactor_per_second_at_250_C": 13.2, "arrhenius_activation_energy_eV_at_250_C": {"r²SCAN+rVV10": 1.93, "rev-vdW-DF2": 2.0, "optB88-vdW": 1.92, "HSE06-D3(BJ)": 1.97, "ωB97M-V": 1.7}, "log10_rate_constant_per_second": {"r²SCAN+rVV10": [-9.8, -5.4, -2.4], "rev-vdW-DF2": [-10.6, -6.1, -3.0], "optB88-vdW": [-9.7, -5.3, -2.3], "HSE06-D3(BJ)": [-10.2, -5.7, -2.7], "ωB97M-V": [-7.0, -3.2, -0.5], "spread": [3.6, 2.9, 2.5]}}, "log10_reverse_rate_constant_per_second": {"r²SCAN+rVV10": [8.9, 9.6, 10.0], "rev-vdW-DF2": [9.1, 9.8, 10.2], "optB88-vdW": [9.0, 9.7, 10.2], "HSE06-D3(BJ)": [8.7, 9.4, 9.9], "ωB97M-V": [8.3, 9.1, 9.7], "spread": [0.8, 0.7, 0.5]}, "desorption_of_its_by_product": {"log10_rate_constant_per_second": {"r²SCAN+rVV10": ["at once", "at once", "at once"], "rev-vdW-DF2": ["at once", "at once", "at once"], "optB88-vdW": [12.6, "at once", "at once"], "HSE06-D3(BJ)": ["at once", "at once", "at once"], "ωB97M-V": ["at once", "at once", "at once"]}}, "log10_chance_that_a_colliding_molecule_reacts_before_it_leaves": {"r²SCAN+rVV10": [-22.4, -19.0, -16.6], "rev-vdW-DF2": [-23.6, -20.0, -17.4], "optB88-vdW": [-19.9, -16.9, -14.9], "HSE06-D3(BJ)": [-22.1, -18.8, -16.4], "ωB97M-V": [-18.9, -16.1, -14.2], "spread": [4.7, 3.9, 3.2]}, "log10_rate_per_site_per_second_if_it_were_the_only_reaction": {"r²SCAN+rVV10": [-18.1, -14.8, -12.4], "rev-vdW-DF2": [-19.4, -15.8, -13.3], "optB88-vdW": [-15.7, -12.8, -10.8], "HSE06-D3(BJ)": [-17.9, -14.6, -12.3], "ωB97M-V": [-14.7, -12.0, -10.1], "spread": [4.7, 3.8, 3.2]}}]}}, "run_times": ["annealing of the layer with the learned potential PET-MAD and D3(BJ) (142 atoms): 387 s on 16 vCPUs (AMD EPYC).", "search for the precursor's poses on the layer with the learned potential PET-MAD and D3(BJ) (159 atoms): 1,051 s on 16 vCPUs (AMD EPYC).", "search for the precursor's reaction in the layer with the learned potential PET-MAD and D3(BJ), 2 runs (159 atoms): 2,828 to 4,321 s each on 16 vCPUs (AMD EPYC).", "r²SCAN+rVV10 relaxation of a molecule in the DFT code, with the learned potential PET-MAD choosing the steps, 2 runs (2 to 17 atoms): 14 to 42 s each on 8 vCPUs (AMD EPYC).", "r²SCAN+rVV10 single point of a molecule in the DFT code, with a search for lower electronic states, 2 runs (2 to 17 atoms): 18 to 45 s each on 8 vCPUs (AMD EPYC).", "r²SCAN+rVV10 relaxation, with the learned potential PET-MAD choosing the steps, 10 runs (142 to 159 atoms): 44 to 323 s each on 16 vCPUs (AMD EPYC, Intel Xeon).", "anneals by molecular dynamics, and relaxations with a learned potential, and not DFT, 4 runs (159 atoms): 98 to 122 s each on one shared H100.", "r²SCAN+rVV10 single point, with a search for lower electronic states, 8 runs (142 to 159 atoms): 74 to 392 s each on 16 vCPUs (AMD EPYC, Intel Xeon).", "r²SCAN+rVV10 search for a saddle in the DFT code, with the learned potential PET-MAD choosing the steps, 3 runs (159 atoms): 123 to 187 s each on 16 vCPUs (AMD EPYC, Intel Xeon).", "rev-vdW-DF2 single point, with a search for lower electronic states, 2 runs (142 atoms): 41 to 99 s each on 16 vCPUs (AMD EPYC, Intel Xeon).", "optB88-vdW single point, with a search for lower electronic states, 2 runs (142 atoms): 38 to 44 s each on 16 vCPUs (AMD EPYC).", "HSE06-D3(BJ) single point, with a search for lower electronic states, 2 runs (142 atoms): 211 to 212 s each on 16 vCPUs (AMD EPYC).", "ωB97M-V single point, with a search for lower electronic states, 2 runs (142 atoms): 528 to 865 s each on 16 vCPUs (AMD EPYC, Intel Xeon).", "rev-vdW-DF2 single point of a molecule in the DFT code, with a search for lower electronic states, 2 runs (2 to 17 atoms): 12 to 36 s each on 8 vCPUs (AMD EPYC).", "optB88-vdW single point of a molecule in the DFT code, with a search for lower electronic states, 2 runs (2 to 17 atoms): 10 to 38 s each on 8 vCPUs (AMD EPYC).", "HSE06-D3(BJ) single point of a molecule in the DFT code, with a search for lower electronic states (17 atoms): 16 s on one H200.", "ωB97M-V single point of a molecule in the DFT code, with a search for lower electronic states (17 atoms): 24 s on one H200.", "HSE06-D3(BJ) single point of a molecule in the DFT code, with a search for lower electronic states (2 atoms): 11 s on 8 vCPUs (AMD EPYC).", "ωB97M-V single point of a molecule in the DFT code, with a search for lower electronic states (2 atoms): 28 s on 8 vCPUs (AMD EPYC).", "rev-vdW-DF2 single points on 6 structures in the DFT code, with a search for lower electronic states (159 atoms): 275 s on 16 vCPUs (AMD EPYC).", "optB88-vdW single points on 6 structures in the DFT code, with a search for lower electronic states (159 atoms): 392 s on 16 vCPUs (Intel Xeon).", "HSE06-D3(BJ) single points on 6 structures in the DFT code, with a search for lower electronic states (159 atoms): 1,484 s on 16 vCPUs (AMD EPYC).", "ωB97M-V single points on 6 structures in the DFT code, with a search for lower electronic states (159 atoms): 5,288 s on 16 vCPUs (AMD EPYC)."]}